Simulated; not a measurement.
{"material": "amorphous Si₀.₇Zr₀.₃O₂ on 4H-SiC", "family": "amorphous insulators on GaN and silicon carbide", "design": {"channel": "4H-SiC", "host": "Si", "guest": "Zr", "share": 0.3, "nitrogen": 0}, "what": "one cell of amorphous Si₀.₇Zr₀.₃O₂", "formula": "Zr11O74Si26", "method": "Quenched from the melt with the learned potential PET-MAD, which also gave the vibrations, and relaxed with its cell in r²SCAN (our DFT code). The gap with vibrations is from one snapshot, so its difference from the gap at rest is noisy. A gap is at Γ. It passes over one filled level for every 20 anions, and up to as many empty ones that are spread over fewer than ten atoms. The optical permittivity is from r²SCAN in VASP.", "check_against_measurements": {"summary": "Barriers for holes were compared with 18 photoemission values from three groups, mostly of simple oxides on GaN. A change of insulator within one group's values was 0.63 eV off, against 1.03 eV for predicting no change, but among the metal oxides alone it was hardly better than predicting no change. Barriers for electrons failed the same check (1.6 eV off, no better than no change), and oxynitrides, the interface's own dipole and the other properties are unchecked.", "properties": {"barrier for holes": {"bar": "missed, with an error in a change of 0.63 eV, where 0.5 was allowed and predicting no change gives 1.03", "least_change_taken_as_resolved": "0.65 eV"}}, "failed": {"barrier for electrons": "an error in a change of 1.63 eV, against a bar of 0.50 and 1.60 for predicting no change"}}, "known_limit": "Against 12 measured cases on GaN and SiC, ten of this method's conduction edges were within about 0.8 eV, as often high as low. MgO's was about 3 eV too low, and that of an oxide of Al and Ti 1.5 eV too high. So a change in the barrier for electrons between insulators was no better than predicting none.", "caveats": ["By our own rule, a cell is partly crystallised if its cations' strongest Bragg peak is over half a perfect crystal's. Glassy ones have 0.15 to 0.4 of it, and some lie between.", "The hybrid's gaps of these glasses can miss those of real films by about 2 eV either way. Silica's is 9.9 eV against a measured 8.9 (Afanas'ev and Stesmans, 2000), and MgO's barriers on GaN are 2.3 eV for holes and 0.1 for electrons, against a measured 1.2 and 2.8 (Supardan and colleagues, 2019)."], "quench_ps": 13.8, "partly_crystallised": false, "density_g_cm3": 2.906, "optical_permittivity_zz": 2.623, "gap_ev": {"r2scan": 4.947, "hse06": 6.056, "dielectric_dependent_pbe0": 8.162, "dielectric_dependent_pbe0_with_vibrations": 8.13}, "cations": {"Si": {"anions_around": 4.0, "median_bond_angstrom": 1.622}, "Zr": {"anions_around": 5.727, "median_bond_angstrom": 2.05}}, "largest_force_left_ev_angstrom": 0.029, "structure_from_learned_potential": {"lattice_angstrom": [[11.938, 0.0, 0.0], [0.0, 11.938, 0.0], [0.0, 0.0, 11.938]], "sites_fractional": [["O", 0.1154, 0.1245, 0.0009], ["O", 0.1211, 0.8665, 0.2194], ["O", 0.6962, 0.3755, 0.9265], ["O", 0.5228, 0.3433, 0.4064], ["Si", 0.2119, 0.049, 0.5924], ["Si", 0.7332, 0.1584, 0.6207], ["Si", 0.8859, 0.2852, 0.2012], ["Si", 0.7683, 0.4331, 0.0246], ["O", 0.3468, 0.222, 0.0564], ["O", 0.0761, 0.0648, 0.5881], ["O", 0.9235, 0.39, 0.747], ["Si", 0.5456, 0.4994, 0.6393], ["O", 0.6839, 0.0316, 0.6211], ["O", 0.9159, 0.9353, 0.6513], ["O", 0.6488, 0.4496, 0.5625], ["Zr", 0.5861, 0.2797, 0.8359], ["Si", 0.454, 0.7517, 0.3156], ["O", 0.897, 0.0822, 0.0365], ["O", 0.2756, 0.051, 0.4749], ["Si", 0.4078, 0.3583, 0.4821], ["O", 0.7935, 0.9686, 0.851], ["Si", 0.9648, 0.38, 0.8759], ["O", 0.7911, 0.7832, 0.7356], ["Si", 0.4956, 0.7375, 0.5621], ["O", 0.3762, 0.0108, 0.2006], ["O", 0.8833, 0.6722, 0.8998], ["Si", 0.994, 0.175, 0.0117], ["O", 0.6873, 0.5365, 0.0556], ["O", 0.5916, 0.0981, 0.2865], ["O", 0.9282, 0.3395, 0.3147], ["O", 0.0848, 0.4468, 0.4143], ["O", 0.4941, 0.6961, 0.4338], ["O", 0.5604, 0.9321, 0.7806], ["Si", 0.6483, 0.3518, 0.4702], ["O", 0.7192, 0.359, 0.3576], ["O", 0.807, 0.1678, 0.2166], ["O", 0.036, 0.5517, 0.639], ["O", 0.4339, 0.4509, 0.5779], ["O", 0.5561, 0.4566, 0.7666], ["Si", 0.9179, 0.4844, 0.6508], ["Zr", 0.5708, 0.5374, 0.9314], ["Zr", 0.9834, 0.9072, 0.3293], ["O", 0.6729, 0.6343, 0.8453], ["O", 0.1593, 0.7287, 0.6538], ["O", 0.3444, 0.8266, 0.3421], ["O", 0.4547, 0.6561, 0.9743], ["O", 0.8696, 0.948, 0.2134], ["O", 0.503, 0.9083, 0.0158], ["Zr", 0.3102, 0.5723, 0.1473], ["O", 0.8976, 0.4257, 0.5284], ["Zr", 0.6375, 0.9871, 0.9175], ["Si", 0.1653, 0.588, 0.6414], ["O", 0.2546, 0.7355, 0.0851], ["O", 0.4328, 0.6581, 0.2217], ["O", 0.229, 0.5417, 0.752], ["O", 0.0903, 0.4285, 0.8807], ["O", 0.235, 0.927, 0.0294], ["Zr", 0.2546, 0.9659, 0.333], ["Si", 0.7926, 0.6621, 0.795], ["O", 0.5509, 0.8376, 0.2701], ["Zr", 0.2494, 0.0934, 0.0965], ["Si", 0.8178, 0.0458, 0.1398], ["Si", 0.3999, 0.1632, 0.6465], ["O", 0.2195, 0.5618, 0.2883], ["O", 0.5666, 0.8516, 0.5748], ["O", 0.9485, 0.0487, 0.4123], ["Zr", 0.5384, 0.9753, 0.187], ["O", 0.5897, 0.1376, 0.9257], ["O", 0.9593, 0.2479, 0.9036], ["O", 0.0263, 0.2484, 0.4855], ["Si", 0.4304, 0.3271, 0.07], ["Si", 0.2094, 0.4964, 0.4051], ["O", 0.3098, 0.8071, 0.8179], ["O", 0.3029, 0.3977, 0.4087], ["Si", 0.1711, 0.5374, 0.88], ["O", 0.3878, 0.2376, 0.5345], ["O", 0.1749, 0.0858, 0.2398], ["O", 0.3807, 0.4251, 0.1477], ["Si", 0.9813, 0.3659, 0.4365], ["Si", 0.8667, 0.8913, 0.7691], ["O", 0.5444, 0.6349, 0.6357], ["Si", 0.9741, 0.128, 0.5184], ["Si", 0.5689, 0.965, 0.6495], ["Si", 0.0016, 0.739, 0.911], ["O", 0.9895, 0.2594, 0.1212], ["O", 0.2104, 0.922, 0.6501], ["O", 0.041, 0.7907, 0.0313], ["O", 0.8656, 0.1532, 0.5934], ["Si", 0.1563, 0.832, 0.0926], ["O", 0.1235, 0.9038, 0.4352], ["O", 0.8927, 0.4489, 0.9703], ["Zr", 0.038, 0.8567, 0.5733], ["O", 0.6949, 0.0074, 0.0943], ["O", 0.6703, 0.2281, 0.5213], ["O", 0.4642, 0.0462, 0.6186], ["O", 0.9865, 0.8445, 0.8251], ["Si", 0.273, 0.8066, 0.6894], ["O", 0.3699, 0.7666, 0.6075], ["O", 0.9411, 0.8026, 0.4518], ["O", 0.0985, 0.6535, 0.875], ["O", 0.7064, 0.2235, 0.7344], ["Zr", 0.6401, 0.2488, 0.2549], ["O", 0.8278, 0.5747, 0.6953], ["O", 0.5434, 0.2834, 0.134], ["Zr", 0.3765, 0.8007, 0.9718], ["O", 0.4571, 0.2328, 0.743], ["O", 0.4758, 0.3815, 0.9532], ["O", 0.2246, 0.5682, 0.5219], ["O", 0.2482, 0.5341, 0.9875], ["O", 0.7864, 0.3571, 0.1397], ["O", 0.271, 0.1309, 0.6804]]}, "structure_after_r2scan": {"lattice_angstrom": [[12.019, 0.024, 0.373], [0.024, 12.28, -0.059], [0.373, -0.059, 11.309]], "sites_fractional": [["O", 0.137, 0.1356, 0.977], ["O", 0.1073, 0.8847, 0.2194], ["O", 0.7084, 0.2926, 0.9473], ["O", 0.5447, 0.3211, 0.4323], ["Si", 0.1985, 0.0486, 0.6078], ["Si", 0.7277, 0.1385, 0.6536], ["Si", 0.8928, 0.2825, 0.1937], ["Si", 0.7566, 0.395, 0.0152], ["O", 0.3336, 0.2692, 0.099], ["O", 0.0713, 0.0892, 0.6159], ["O", 0.96, 0.3936, 0.7237], ["Si", 0.5455, 0.5164, 0.6306], ["O", 0.6818, 0.0362, 0.5804], ["O", 0.9215, 0.9229, 0.637], ["O", 0.6549, 0.46, 0.5599], ["Zr", 0.568, 0.2337, 0.8819], ["Si", 0.4458, 0.7914, 0.2916], ["O", 0.9238, 0.0734, 0.024], ["O", 0.2588, 0.0621, 0.4777], ["Si", 0.4177, 0.3542, 0.491], ["O", 0.8012, 0.9353, 0.8565], ["Si", 0.9709, 0.3667, 0.8619], ["O", 0.7978, 0.7631, 0.7212], ["Si", 0.497, 0.7485, 0.5338], ["O", 0.3725, 0.0349, 0.1914], ["O", 0.8712, 0.6825, 0.916], ["Si", 0.0099, 0.1713, 0.9884], ["O", 0.6699, 0.4928, 0.0326], ["O", 0.5983, 0.109, 0.2829], ["O", 0.9424, 0.3443, 0.3021], ["O", 0.1112, 0.4161, 0.4087], ["O", 0.4848, 0.7126, 0.3974], ["O", 0.5679, 0.9332, 0.7559], ["Si", 0.661, 0.337, 0.5101], ["O", 0.7462, 0.302, 0.4037], ["O", 0.8188, 0.1668, 0.2089], ["O", 0.0327, 0.5837, 0.6342], ["O", 0.4387, 0.4564, 0.577], ["O", 0.5439, 0.4873, 0.7677], ["Si", 0.9276, 0.4967, 0.6462], ["Zr", 0.5464, 0.5425, 0.9334], ["Zr", 0.9675, 0.9138, 0.3389], ["O", 0.6619, 0.6474, 0.8653], ["O", 0.1793, 0.723, 0.6544], ["O", 0.3346, 0.8548, 0.3418], ["O", 0.4253, 0.6567, 0.9615], ["O", 0.8658, 0.9525, 0.2131], ["O", 0.5169, 0.8993, 0.0028], ["Zr", 0.3099, 0.5986, 0.1297], ["O", 0.9116, 0.4487, 0.5141], ["Zr", 0.6424, 0.9822, 0.8981], ["Si", 0.1679, 0.589, 0.6419], ["O", 0.2273, 0.7413, 0.0727], ["O", 0.4162, 0.7251, 0.1737], ["O", 0.2166, 0.5305, 0.7538], ["O", 0.0868, 0.4167, 0.8999], ["O", 0.2403, 0.9367, 0.0342], ["Zr", 0.2381, 0.9828, 0.3289], ["Si", 0.7855, 0.6587, 0.8089], ["O", 0.5431, 0.8774, 0.2551], ["Zr", 0.2575, 0.121, 0.0917], ["Si", 0.8287, 0.0471, 0.1281], ["Si", 0.3968, 0.1525, 0.654], ["O", 0.2365, 0.5555, 0.2845], ["O", 0.5734, 0.8565, 0.538], ["O", 0.9433, 0.0534, 0.4288], ["Zr", 0.5373, 0.0097, 0.1628], ["O", 0.5381, 0.1093, 0.9846], ["O", 0.9715, 0.2358, 0.8732], ["O", 0.0031, 0.2502, 0.4946], ["Si", 0.4365, 0.3533, 0.0944], ["Si", 0.2274, 0.4796, 0.3987], ["O", 0.3123, 0.8177, 0.8201], ["O", 0.3314, 0.3927, 0.3964], ["Si", 0.159, 0.5263, 0.8905], ["O", 0.3767, 0.2464, 0.5573], ["O", 0.1662, 0.1025, 0.2324], ["O", 0.4257, 0.4819, 0.1273], ["Si", 0.9895, 0.3639, 0.4308], ["Si", 0.8708, 0.8681, 0.7567], ["O", 0.5432, 0.6456, 0.6045], ["Si", 0.9681, 0.1303, 0.5406], ["Si", 0.5698, 0.9668, 0.6177], ["Si", 0.9958, 0.7348, 0.9112], ["O", 0.9917, 0.2623, 0.096], ["O", 0.1978, 0.9186, 0.652], ["O", 0.034, 0.8153, 0.0164], ["O", 0.8593, 0.1482, 0.6315], ["Si", 0.1463, 0.8484, 0.0842], ["O", 0.11, 0.9118, 0.4449], ["O", 0.8743, 0.4268, 0.9461], ["Zr", 0.0404, 0.8222, 0.5719], ["O", 0.7096, 0.0194, 0.0755], ["O", 0.6666, 0.2536, 0.6201], ["O", 0.4648, 0.0469, 0.5964], ["O", 0.9932, 0.8129, 0.7932], ["Si", 0.276, 0.8152, 0.6877], ["O", 0.3774, 0.787, 0.5953], ["O", 0.9452, 0.7854, 0.4435], ["O", 0.0823, 0.6359, 0.8947], ["O", 0.6853, 0.1226, 0.7923], ["Zr", 0.6499, 0.2532, 0.2694], ["O", 0.8256, 0.5578, 0.719], ["O", 0.5358, 0.3057, 0.1699], ["Zr", 0.3774, 0.8119, 0.9807], ["O", 0.4591, 0.2037, 0.761], ["O", 0.4859, 0.367, 0.9558], ["O", 0.2312, 0.5536, 0.5193], ["O", 0.2403, 0.524, 0.9947], ["O", 0.7858, 0.3552, 0.1521], ["O", 0.2733, 0.1113, 0.7003]]}, "run_times": ["r²SCAN and HSE06 on the channel's crystal in our DFT code (8 atoms): 8 s on 16 vCPUs (Intel Xeon).", "melt, quench and vibrations of the glass with PET-MAD, 6 runs (111 atoms): 1,100 to 2,789 s each on 4 vCPUs (AMD EPYC, Intel Xeon).", "r²SCAN relaxation of the glass in our DFT code, 6 runs (111 atoms): 137 to 367 s each on 16 vCPUs (AMD EPYC, Intel Xeon).", "levels of the glass in our DFT code, once with HSE06 and twice with dielectric-dependent PBE0, 6 runs (111 atoms): 236 to 490 s each on 16 vCPUs (AMD EPYC, Intel Xeon).", "melt and quench of the insulator on the channel with PET-MAD, 10 runs (282 atoms): 1,177 to 1,919 s each on 16 vCPUs (AMD EPYC).", "r²SCAN relaxation of the stack in our DFT code, 10 runs (378 atoms): 155 to 318 s each on 16 vCPUs (AMD EPYC, Intel Xeon)."]}